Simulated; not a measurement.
{"formula": "LiAgNpCl6", "space_group": "P-31c", "property": "relaxed structure and formation energy", "method": {"name": "r²SCAN+U (U = 1 eV on Np)", "program": "dft", "known_error": "On 18 oxides and halides of Np and Pu in our tests, each left out of the fit of its elements' energies, it missed measured formation enthalpies by 0.04 eV per atom on average, but, partly against estimated enthalpies, it put some halides 0.05 to 0.27 too low."}, "notes": ["A learned potential took the relaxation's first steps, and DFT finished it. No distortion of lower symmetry was looked for, except any that an order of spins or orbitals brings, so the crystal may be unstable against one.", "The values with spin–orbit coupling rest on a further run, with no atom moved and the spins started along c. All the others leave it out.", "The hull is built from a list of measured and predicted phases of these elements, in the same method. Most of those were relaxed by a learned potential and then loosely by DFT, which in a few left the potential's cell as it was.", "The energies of the metals with a U, and of O₂, F₂ and Cl₂, each have a shift that is fitted to measured formation enthalpies.", "In our tests on halides, partly against estimated enthalpies, the method favoured trivalent Np too much, by up to 0.25 eV per atom, which bears on the energy above the hull.", "The formation energy is relative to bcc Li, fcc Ag, Np's fitted energy and Cl₂'s fitted energy.", "Our list of phases has no other structure of this formula, so none was compared.", "The moments on neptunium are the spins alone, without the orbital moment, which opposes the spin and is usually as large or larger. The real moments on neptunium, and their order, may be quite different, or they may vanish.", "Neptunium has no stable isotope, so this crystal is radioactive.", "The formation energy isn't corrected for spin–orbit coupling.", "In our tests on NpO₂ and PuO₂, the gap in r²SCAN+U was 0.9 to 1.4 eV too narrow (against the measured gaps in McCleskey et al., J. Appl. Phys. 113, 013515, 2013).", "With spin–orbit coupling a gap in r²SCAN+U is usually too narrow, so it needn't be nearer the real one than the gap without.", "r²SCAN+U can choose the wrong magnetic order, or give one to a crystal that really has none."], "caution": "Some of these results are doubtful; see the notes after them.", "structure": {"cell": {"a": 6.576, "c": 12.093}, "sites": [["Li", "2c", "1/3", "2/3", 0.25], ["Ag", "2b", 0, 0, 0], ["Np", "2d", "2/3", "1/3", 0.25], ["Cl", "12i", 0.0044, 0.3489, 0.1287]], "relaxed_in": "r²SCAN+U (U = 1 eV on Np)", "before_relaxation": {"source": "a calculated one from the Alexandria database", "space_group": "P-31c", "cell": {"a": 6.63, "c": 12.252}, "sites": [["Li", "2c", "1/3", "2/3", 0.25], ["Ag", "2b", 0, 0, 0], ["Np", "2d", "2/3", "1/3", 0.25], ["Cl", "12i", 0.0015, 0.348, 0.1303]]}}, "values": {"formation_energy_eV_per_atom": -1.768, "energy_above_hull_meV_per_atom": 0, "band_gap_eV": 1.88, "gap_is_direct": true, "least_direct_gap_eV": 1.88, "density_g_per_cm3": 4.14, "volume_Å3_per_atom": 25.16, "magnetic_order": "ferromagnetic", "kind_of_order_is_decided_in_this_method": false, "net_moment_μB_per_formula_unit": 3.0, "band_gap_with_spin_orbit_eV": 1.78, "dimensions_of_bonding": 3, "is_polar": false, "nearest_neighbours_Å": {"Li–Cl": 2.58, "Np–Cl": 2.62, "Ag–Cl": 2.76}, "neighbours": {"Li": "6 Cl at 2.58 Å [LiCl₆ octahedron]", "Ag": "6 Cl at 2.76 Å [AgCl₆ octahedron]", "Np": "6 Cl at 2.62 Å [NpCl₆ octahedron, angles 86 to 92°]", "Cl": "1 Li at 2.58 Å, 1 Np at 2.62 Å and 1 Ag at 2.76 Å"}, "shortest_distances_of_other_pairs_Å": {"Li–Np": 3.8}, "lowest_mixture_of_other_formulas": [{"formula": "Ag2NpCl6", "space_group": "Pnnm", "share_of_atoms": 0.5, "formation_energy_eV_per_atom": -1.448, "structure_is_from": "OQMD"}, {"formula": "Li2NpCl6", "space_group": "P-31m", "share_of_atoms": 0.5, "formation_energy_eV_per_atom": -2.072, "structure_is_by_analogy": true}], "energy_above_that_mixture_meV_per_atom": -8}, "notes_on_the_results": {"notes": ["Another state ties with parallel spins, which are shown by convention.", "The lowest orders that were compared lie within 1 meV per magnetic atom of each other, so in this method the crystal would order only below about 10 K, if at all, unless other pairs of spins couple more strongly.", "Through its 6 Cl, Li shares edges with 3 Np, and corners with 6 Ag. Through its 6 Cl, Ag shares corners with 6 Li and 6 Np. Through its 6 Cl, Np shares edges with 3 Li, and corners with 6 Ag.", "The relaxed crystal is itself among the listed phases, one from Alexandria.", "The magnetic order is undecided, since the lowest states are too close to rank with confidence.", "Occupations of the f shells' natural orbitals, out of 1 for each spin, with U = 1 eV on Np: Np, majority 1.00 × 3, 0.16, 0.15 × 2, 0.00 and minority 0.10, 0.09 × 2, 0.03 × 3, 0.00. These 5f orbitals are found without spin–orbit coupling, which would mix them, so the real states are combinations of them.", "The electrons with a U may settle in several states, and this is the lowest that a search found in this cell.", "The band gap is direct, at a point near k = (0.29, 0.16, 0.39). Both edges of the gap belong to the majority spin. The valence bands are as high at M, to within 0.01 eV. The conduction bands are as low at a point near k = (0.38, 0.24, 0.44), to within 0.01 eV. Here k is in the reciprocal axes of the conventional cell."]}, "run_times": {"relaxation_and_ground_state": ["The learned potential PET-OMat, first guess at the structure, which DFT may not use (18 atoms): 9 s on 4 vCPUs (AMD EPYC).", "r²SCAN+U single point, 9 runs (18 atoms): from 22 s (18 k-points, light settings) to 5.0 min (32 k-points, spin-polarised) on 4 vCPUs, summing to 12 min.", "r²SCAN+U single point, 6 runs (spin-polarised): from 12 s (36 atoms, 9 k-points, light settings) to 2.2 min (36 atoms, 54 k-points) on 16 vCPUs, summing to 4.5 min.", "r²SCAN+U search for the lowest filling of the orbitals, 2 runs (18 atoms, 12 k-points, spin-polarised, light settings): 36 s to 3.8 min each on 4 vCPUs.", "r²SCAN+U relaxation (18 atoms, 32 k-points, spin-polarised, 5 steps): 67 s on 16 vCPUs (Intel Xeon).", "r²SCAN+U single point with band energies, 3 runs (18 atoms, spin-polarised): from 15 s (18 k-points, bands at 15 k-points) to 42 s (108 k-points, bands at 31 k-points) on 16 vCPUs, summing to 92 s.", "r²SCAN+U+SOC single point with band energies, 2 runs (18 atoms, 18 k-points): 96 s (bands at 15 k-points) and 18 min (with a search for the band edges over many further k-points) on 16 vCPUs.", "Together these used 8.2 vCPU-hours."]}}